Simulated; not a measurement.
{"formula": "PtInGe", "space_group": "R-3m", "property": "orbital make-up of the electronic states", "method": {"name": "r²SCAN, with Löwdin's projections of the states", "program": "our DFT code", "known_error": "In our tests on 61 crystals, our DFT code and VASP agreed within 0.05 eV on a centre and 1 point on a share nine times in ten, but another choice of orbitals often changes a share by 10 to 60% of itself, and typically moves a centre by 0.1 eV, or by 0.3 for an early metal's d and 0.7 for a metal's p."}, "notes": ["Our DFT code projects the states on free atoms' orbitals, made orthogonal by Löwdin's method, and our own script averages over energy, so counts and shares are approximate.", "A shell's centre is the mean energy of the middle 80% of its filled states, over all its element's atoms, and its marks are the means around their 10% and 90% points. Its count includes its share of the bonds, so a formally empty shell has one too.", "Energies are from the Fermi level, and states are counted down to −12 eV, or −17 for In 5s, In 5p, Ge 4s and Ge 4p. A shell may have gaps between its marks, so its centre is a mean and needn't be a level. Weight in a distant band can pull a mark far out, and the centre too.", "Densities of states are of both spins, and are converged to about 5%, except beside narrow peaks and in dips. Those at the Fermi level are averaged over about 0.1 eV, so beside a steep edge they take in its tail.", "The rest of the states lies in shells that aren't named, such as most elements' outer s, or in no orbital, as between the atoms. Most metals' empty p shells aren't projected on, so their neighbours' counts and shares take in part of that weight.", "These states are calculated without spin–orbit coupling, which would split In 5p and Pt 5d."], "caution": "The crystal's structure or ground state is in some doubt; see the notes after the results.", "values": {"filled_shells": {"Pt 5d": {"electrons_per_atom": 9.0, "centre_eV": -3.94, "lower_mark_eV": -5.7, "upper_mark_eV": -2.2}, "In 5s": {"electrons_per_atom": 1.1, "centre_eV": -6.01, "lower_mark_eV": -9.2, "upper_mark_eV": -1.3}, "In 5p": {"electrons_per_atom": 1.9, "centre_eV": -4.04, "lower_mark_eV": -9.2, "upper_mark_eV": -0.7}, "Ge 4s": {"electrons_per_atom": 1.5, "centre_eV": -8.65, "lower_mark_eV": -11.1, "upper_mark_eV": -2.1}, "Ge 4p": {"electrons_per_atom": 2.5, "centre_eV": -3.89, "lower_mark_eV": -7.7, "upper_mark_eV": -0.7}}, "states_at_the_fermi_level_per_eV_per_atom": 0.33, "mean_states_per_eV_per_atom_in_ranges_from_the_fermi_level": {"−1.5 to 0 eV": 0.42, "−0.3 to 0 eV": 0.33, "0 to 0.3 eV": 0.32, "0 to 1.5 eV": 0.32}, "shares_at_the_fermi_level_percent": {"Ge 4p": 38, "In 5p": 27, "Pt 5d": 16, "In 5s": 7, "Ge 4s": 5, "the rest": 7}, "states_at_the_fermi_level_per_eV_per_atom_of_its_element": {"Pt 5d": 0.16, "In 5s": 0.065, "In 5p": 0.27, "Ge 4s": 0.047, "Ge 4p": 0.37}}, "structure": {"cell": {"a": 4.369, "c": 21.706}, "sites": [["Pt", "6c", 0, 0, 0.2413], ["In", "6c", 0, 0, 0.374], ["Ge", "6c", 0, 0, 0.1244]], "relaxed_in": "r²SCAN", "starting_structure": "a calculated one from the Alexandria database"}, "ground_state": {"method": "r²SCAN", "program": "our DFT code", "energy_above_hull_meV_per_atom": 38, "magnetic_order": "none"}, "notes_on_the_results": {"notes": ["Within 1.5 eV of the Fermi level the density of states, per eV and atom and averaged over about 0.1 eV, is highest (0.55) at −1.20 eV. Within 1.5 eV of the Fermi level it is lowest (0.27) at +0.40 eV.", "The remaining notes are on the crystal's structure and ground state.", "Another structure of this formula, one from Alexandria in space group P4/nmm, lies 13 meV per atom below the crystal."]}, "run_times": {"this_property": ["Our DFT code, r²SCAN single point with density of states (6 atoms, 10×10×10 k-mesh, 18×18×18 k-mesh for the density of states): 22 s on 16 vCPUs (AMD EPYC)."]}}